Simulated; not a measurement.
{"formula": "Sr3Ga2O6", "space_group": "I4/mmm", "property": "Seebeck coefficient against doping and temperature", "of": {"carriers": "electrons"}, "method": {"name": "Boltzmann equation at a constant relaxation time, on HSE06's bands with spin–orbit coupling, as our own script fitted them to its levels and r²SCAN's", "program": "The DFT code and BoltzTraP2 26.3.1", "known_error": "In our only tests with gaps over 1 eV in r²SCAN, on three oxides and TiCoSb, whose gaps reach 2.2 eV, it fell short of all 14 measured coefficients, typically by a third. Our checks add no k-points between the lines that a note describes, so a value can occasionally be off by several times what they show, above all where many bands cross near an edge, as in a supercell."}, "notes": ["Each mass is that of one parabolic band with as many electrons and the same conductivity or Seebeck coefficient.", "The values without an axis are for grains of all orientations side by side.", "While one sign of carrier conducts, the coefficient depends on how the relaxation time changes with energy, and not on its length. The second set of values has scattering in proportion to the density of states, which in doped crystals missed measurements by more, nearly always falling short, and sometimes had the wrong sign.", "The highest power factor is sought among the dopings of 10¹⁷ to 10²¹ per cm³ that give the coefficient the carriers' own sign, and leave the Fermi level within 0.5 eV of the gap.", "Doping only moves the Fermi level in the static crystal's bands, which is crude at 10²¹ per cm³. Phonon drag and polarons are left out, and whether the crystal can be so doped or so heated isn't calculated.", "The remaining notes are on the crystal's structure and ground state.", "The gap in r²SCAN is typically 20 to 30% too narrow, by our tests."], "caution": "Some of these results are doubtful; see the notes after them.", "values": {"net_doping_per_cm3": [1e+18, 1e+19, 1e+20, 1e+21], "seebeck_coefficient_microvolt_per_K": {"300 K": [-388, -199, -67, null], "600 K": [-484, -290, -122, null], "900 K": [-540, -343, -161, null]}, "seebeck_coefficient_with_scattering_by_density_of_states_microvolt_per_K": {"300 K": [-337, -152, -30, null], "600 K": [-426, -232, -78, null], "900 K": [-484, -288, -120, null]}, "seebeck_coefficient_by_axis_microvolt_per_K": {"a": {"300 K": [-390, -202, -71, null], "600 K": [-490, -295, -128, null], "900 K": [-546, -350, -167, null]}, "c": {"300 K": [-375, -185, -33, null], "600 K": [-447, -250, -63, null], "900 K": [-482, -284, -87, null]}}, "conductivity_over_relaxation_time_1e18_per_ohm_m_s": {"300 K": [0.068, 0.68, 6.0, null], "600 K": [0.063, 0.63, 5.7, null], "900 K": [0.059, 0.59, 5.5, null]}, "conductivity_over_relaxation_time_by_axis_1e18_per_ohm_m_s": {"a": {"300 K": [0.087, 0.87, 8.1, null], "600 K": [0.083, 0.83, 7.9, null], "900 K": [0.08, 0.79, 7.6, null]}, "c": {"300 K": [0.031, 0.29, 1.9, null], "600 K": [0.024, 0.23, 1.5, null], "900 K": [0.017, 0.17, 1.2, null]}}, "fermi_level_above_the_conduction_band_bottom_eV": {"300 K": [-0.05, 0.02, 0.16, null], "600 K": [-0.16, -0.03, 0.14, null], "900 K": [-0.29, -0.11, 0.12, null]}, "conductivity_mass_in_electron_masses": {"300 K": [0.41, 0.42, 0.47, null], "600 K": [0.44, 0.45, 0.49, null], "900 K": [0.48, 0.48, 0.51, null]}, "seebeck_mass_in_electron_masses": {"300 K": [0.44, 0.44, 0.5, null], "600 K": [0.47, 0.47, 0.5, null], "900 K": [0.48, 0.48, 0.49, null]}, "highest_power_factor_over_relaxation_time_1e10_W_per_m_K2_s": {"300 K": 3.0, "600 K": 8.6, "900 K": 14}, "doping_at_that_power_factor_per_cm3": {"300 K": 3e+19, "600 K": 8e+19, "900 K": 1e+20}, "seebeck_coefficient_at_that_power_factor_microvolt_per_K": {"300 K": -128, "600 K": -134, "900 K": -151}, "gap_of_these_bands_eV": 2.85}, "structure": {"cell": {"a": 3.851, "c": 20.169}, "sites": [["Sr", "2a", 0, 0, 0], ["Sr", "4e", 0, 0, 0.1816], ["Ga", "4e", 0, 0, 0.3962], ["O", "4e", 0, 0, 0.3037], ["O", "8g", 0, 0.5, 0.0845]], "relaxed_in": "r²SCAN", "starting_structure": "a calculated one from the Open Quantum Materials Database"}, "ground_state": {"method": "r²SCAN", "program": "dft", "energy_above_hull_meV_per_atom": 16, "magnetic_order": "none"}, "notes_on_the_results": {"notes": ["The bands are r²SCAN's, corrected by a fit to HSE06's own levels at 51 k-points. Near the edges the fit misses a point that is left out of it by about 2 meV, on average.", "The bands have a gap of 2.85 eV, against a gap of 1.78 eV in r²SCAN with spin–orbit coupling.", "Within 0.3 eV of their bottom, the conduction bands have minima at Γ (one valley).", "The sums count the calculated bands' states within 1.2 eV of the band edges, with BoltzTraP2's limit on the Fermi function's argument (fd._FD_XMAX) set to 60. For the second set, our script finds the mean squared velocity at each energy in bins of 0.005 meV, on up to eight randomly shifted k-meshes.", "BoltzTraP2 interpolated the bands from 428 k-points that symmetry leaves distinct, and misses further points near the edges by about 1 meV. The crystal's lattice planes lie up to 10.1 Å apart, so each k-point near a band edge was put on a line of 16 across the zone, at right angles to those planes. As a check, the sums were repeated with lines of half as many, and with a Fourier series that is smoother from one line to the next, each time with other random shifts. That changes the given tables of Seebeck coefficients and conductivities by 1% or less, with a coefficient's size taken as at least 86 μV/K and at most 500.", "A null Seebeck coefficient at one doping is where the Fermi level would lie over 0.5 eV beyond the gap, which wasn't calculated."]}, "run_times": {"this_property": ["r²SCAN+SOC single point with band energies, 5 runs (11 atoms, 72 k-points): from 9 s (bands at 29 k-points) to 24 s (bands at 154 k-points) on 16 vCPUs, summing to 87 s.", "r²SCAN+SOC single point with band energies, 2 runs (11 atoms, 72 k-points, bands at 6 k-points): 13 to 16 s each on 4 vCPUs (AMD EPYC).", "Gaussian-process model of a hybrid's correction to the bands, 3 runs: 1 s each on 4 vCPUs, summing to 3 s.", "HSE06+SOC single point with band energies, 2 runs (11 atoms, 25 k-points, light settings): 75 s (bands at 20 k-points) and 1.7 min (bands at 25 k-points) on 16 vCPUs (AMD EPYC).", "BoltzTraP2, band interpolation and Boltzmann transport, 3 runs (11 atoms, 8 bands): from 18 s to 20 s (both of those: 428 irreducible k-points) on 4 vCPUs (AMD EPYC), summing to 57 s.", "BoltzTraP2, band interpolation and search for valleys (11 atoms, 8 bands, 126 irreducible k-points): 4 s on 4 vCPUs (AMD EPYC).", "Together these used 76 vCPU-minutes."]}}